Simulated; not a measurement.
{"formula": "C8H4F4N2O4", "space_group": "C2/c", "property": "effective masses", "method": {"name": "r²SCAN+rVV10 without spin–orbit coupling or phonons, as the bare bands' conductivity masses, averaged over each edge's carriers at 300 K", "program": "The DFT code and BoltzTraP2 26.3.1"}, "notes": ["A carrier's mass is the harmonic mean over directions.", "The distance to the next band is the least at one k-point, among the states within 0.1 eV of the edge.", "A density-of-states mass gives the effective density of states at 300 K, and can lie under the conductivity mass where a band isn't parabolic.", "Values are capped at 50 mₑ. A heavier mass is only rough, and the interpolation's noise can make it far too light.", "Coordinates of k are in the reciprocal axes of the conventional cell.", "The remaining notes are on the crystal's structure and ground state.", "In a crystal of molecules, the gap in r²SCAN+rVV10 was typically 35 to 45% narrower than by G₀W₀ in our tests."], "values": {"electron_mass_mₑ": 8.2, "electron_masses_by_direction_mₑ": {"at 7° from the normal to the ab plane": 5.3, "at 7° from a": 10, "along b": 12}, "electron_density_of_states_mass_mₑ": 6.7, "effective_density_of_conduction_states_at_300_K_per_cm3": 4.4e+20, "conduction_bottom_at": "zone-boundary point k = (1, 0, 0)", "distance_to_the_next_conduction_band_eV": 0.0, "hole_mass_mₑ": 7.5, "hole_masses_by_direction_mₑ": {"along c": 2.7, "along b": 49, "normal to the bc plane": "over 50"}, "hole_density_of_states_mass_mₑ": 11, "effective_density_of_valence_states_at_300_K_per_cm3": 9e+20, "valence_top_at": "zone-boundary point k = (0.5, 0.5, 0)", "distance_to_the_next_valence_band_eV": 0.17}, "structure": {"cell": {"a": 17.554, "b": 6.97, "c": 8.366, "beta": 118.35}, "sites": [["C", "8f", 0.0117, 0.1846, 0.4599], ["C", "8f", 0.0703, 0.1315, 0.0699], ["C", "8f", 0.0799, 0.0562, 0.5267], ["C", "8f", 0.1444, 0.267, 0.1426], ["H", "8f", 0.1348, 0.3905, 0.2112], ["H", "8f", 0.2054, 0.1977, 0.234], ["O", "8f", 0.1092, 0.3157, 0.8354], ["O", "8f", 0.2223, 0.4582, 0.0427], ["N", "8f", 0.1594, 0.3534, 0.9931], ["F", "8f", 0.027, 0.3638, 0.4265], ["F", "8f", 0.1565, 0.1164, 0.5491]], "relaxed_in": "r²SCAN+rVV10", "starting_structure": "a measured one from the Crystallography Open Database"}, "ground_state": {"method": "r²SCAN+rVV10", "program": "dft", "energy_above_hull_meV_per_atom": 535, "magnetic_order": "none"}, "notes_on_the_results": {"notes": ["Holes, whose edge lies at the zone-boundary point k = (0.5, 0.5, 0): 2.69 mₑ along c, 48.7 along b and 180 normal to the bc plane, with a harmonic mean of 7.55. Their density-of-states mass, with all bands and valleys, is 10.8 mₑ. At the edge's own wavevector, the next band lies 0.39 eV lower. Among the states within 0.1 eV of the edge, that vertical distance falls to about 0.17 eV.", "The remaining notes are on the crystal's structure and ground state.", "Its volume ends 7% smaller than in the measured structure from which it began. The calculation leaves out thermal and zero-point expansion."], "on_the_method": {"known_error": "We have no test on crystals of molecules or on bands as narrow as its electrons' and holes', whose masses depend strongly on the functional, and whose real carriers often hop as small polarons."}}, "run_times": {"this_property": ["r²SCAN+rVV10 single point with band energies, 6 runs (44 atoms, 24 k-points): from 8 s (bands at 1 k-point) to 43 s (bands at 320 k-points) on 16 vCPUs, summing to 2.5 min.", "BoltzTraP2, band interpolation and Boltzmann transport (44 atoms, 6 bands, 529 irreducible k-points): 4 s on 4 vCPUs (Intel Xeon).", "Together these used 41 vCPU-minutes."]}}